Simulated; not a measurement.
{"formula": "K2CeS3", "space_group": "C2/m", "property": "relaxed structure and formation energy", "method": {"name": "r²SCAN+rVV10", "program": "dft", "known_error": "On compounds with a large volume per atom in our tests, it missed measured formation enthalpies by 0.06 eV per atom and volumes by 1.7% on average. Its competing phases and elements may have used any of our builds. Put on one zero, their energies agreed within 0.13 meV per atom in nine of ten, but about one magnetic run in fifty ended in another state."}, "notes": ["A learned potential took the relaxation's first steps, and DFT finished it. No distortion of lower symmetry was looked for, except any that an order of spins or orbitals brings, so the crystal may be unstable against one.", "The hull is built from a list of measured and predicted phases of these elements, in the same method. Most of those were relaxed by a learned potential and then loosely by DFT, which in a few left the potential's cell as it was.", "A label such as K1 counts that element's sites, in the structure's order.", "The formation energy is relative to bcc K, fcc Ce and orthorhombic S₈.", "Our list of phases has no other structure of this formula, so none was compared.", "r²SCAN leaves the 4f electron of trivalent Ce at the Fermi level, which can make an insulator a metal. A partly filled 4f shell has several states in r²SCAN, and a calculation can end in one that is up to 0.1 eV per atom above the lowest.", "The gap in r²SCAN+rVV10 is typically 20 to 30% too narrow, by our tests."], "caution": "Some of these results are doubtful; see the notes after them.", "values": {"formation_energy_eV_per_atom": -1.848, "energy_above_hull_meV_per_atom": 0, "cohesive_energy_eV_per_atom": 4.42, "band_gap_eV": 1.52, "gap_is_direct": true, "least_direct_gap_eV": 1.52, "density_g_per_cm3": 3.15, "volume_Å3_per_atom": 27.66, "magnetic_order": "none", "dimensions_of_bonding": 3, "is_polar": false, "nearest_neighbours_Å": {"Ce–S": 2.75, "K–S": 3.03}, "neighbours": {"K1": "6 S (2 at 3.03 and 4 at 3.32 Å) [KS₆ octahedron, angles 78 to 102°]", "K2": "6 S (2 at 3.09 and 4 at 3.11 Å) [KS₆ octahedron, angles 81 to 99°]", "K3": "6 S (2 at 3.09, 2 at 3.24 and 2 at 3.35 Å) [KS₆ octahedron, angles 76 to 106°]", "Ce": "6 S (4 at 2.75 and 2 at 2.76 Å) [CeS₆ octahedron, angles 80 to 96°]", "S1": "2 Ce at 2.76 Å (100° apart) and 4 K (1 at 3.03, 1 at 3.09 and 2 at 3.24 Å)", "S2": "2 Ce at 2.75 Å (99° apart) and 4 K at 3.09 to 3.35 Å"}, "shortest_distances_of_other_pairs_Å": {"K–K": 3.9}, "lowest_mixture_of_other_formulas": [{"formula": "KCeS2", "space_group": "R-3m", "share_of_atoms": 0.667, "formation_energy_eV_per_atom": -2.144, "structure_is_from": "the Materials Project"}, {"formula": "K2S2", "space_group": "P-62m", "share_of_atoms": 0.333, "formation_energy_eV_per_atom": -1.119, "structure_is_from": "the Materials Project"}], "energy_above_that_mixture_meV_per_atom": -46}, "structure": {"cell": {"a": 7.294, "b": 12.611, "c": 7.623, "beta": 108.77}, "sites": [["K", "2a", 0, 0, 0], ["K", "2d", 0, 0.5, 0.5], ["K", "4g", 0, 0.3452, 0], ["Ce", "4h", 0, 0.1677, 0.5], ["S", "4i", 0.1991, 0, 0.7067], ["S", "8j", 0.2426, 0.1862, 0.29]], "relaxed_in": "r²SCAN+rVV10", "before_relaxation": {"source": "a calculated one from the Alexandria database", "space_group": "C2/m", "cell": {"a": 7.371, "b": 12.762, "c": 7.742, "beta": 108.91}, "sites": [["K", "2a", 0, 0, 0], ["K", "2d", 0, 0.5, 0.5], ["K", "4g", 0, 0.3437, 0], ["Ce", "4h", 0, 0.1673, 0.5], ["S", "4i", 0.1956, 0, 0.7054], ["S", "8j", 0.2417, 0.188, 0.294]]}}, "notes_on_the_results": {"notes": ["Through its 6 S, Ce shares edges with 3 Ce. That count leaves out K.", "The relaxed crystal is itself among the listed phases, one from Alexandria.", "No moments survive from a start with parallel spins.", "The band gap is direct, at Γ. The conduction bands are as low at the zone-boundary point k = (0, 0, 0.5), to within 0.01 eV. Here k is in the reciprocal axes of the conventional cell.", "Its Ce comes out tetravalent, with no moment, which is doubtful in a compound without N, O, F or Cl: in our tests Ce was trivalent in all 30 such compounds that had a gap and a measured structure, though most of their formulas ask for that. So the real crystal, if it exists, may have moments on Ce, and then a narrower gap or none, whatever the method's usual error."]}, "run_times": {"relaxation_and_ground_state": ["The learned potential PET-MAD, first guess at the structure, which DFT may not use (12 atoms): 8 s on 4 vCPUs (Intel Xeon).", "r²SCAN+rVV10 single point (12 atoms, 30 k-points, spin-polarised): 10 s on 4 vCPUs (AMD EPYC).", "r²SCAN+rVV10 single point (12 atoms, 5×5×5 k-mesh): 6 s on 16 vCPUs (AMD EPYC).", "r²SCAN+rVV10 relaxation (12 atoms, 30 k-points, 5 steps): 8 s on 16 vCPUs (Intel Xeon).", "r²SCAN+rVV10 single point with band energies, 2 runs (12 atoms, 30 k-points): 5 s (bands at 30 k-points) and 6 s (bands at 76 k-points) on 16 vCPUs (AMD EPYC).", "Together these used 7.9 vCPU-minutes."]}}